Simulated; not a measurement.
{"formula": "RbNaPoCl6", "space_group": "P312", "property": "relaxed structure and formation energy", "method": {"name": "r²SCAN+rVV10", "program": "our DFT code", "known_error": "On compounds with a large volume per atom in our tests, it missed measured formation enthalpies by 0.06 eV per atom and volumes by 1.7% on average."}, "notes": ["A learned potential took the relaxation's first steps, and DFT finished it. No distortion of lower symmetry was looked for, except any that an order of spins or orbitals brings, so the crystal may be unstable against one.", "The values with spin–orbit coupling rest on a further run, with no atom moved. All the others leave it out. In our tests on six compounds, our DFT code and VASP differed by 0.01 eV per atom on average in the coupling's effect on the formation energy.", "The hull is built from a list of measured and predicted phases of these elements, in the same method. Most of those were relaxed by a learned potential and then loosely by DFT, which in a few left the potential's cell as it was.", "Without spin–orbit coupling, which lowers free atoms of Tl, Pb, Bi and Po, the cohesive energy is too high.", "The density takes Po's mass number as 209.", "Our list of phases has no other structure of this formula, so none was compared.", "Nearly all the compounds of Po from which the hull is built are copies of like elements' compounds, so a missing competing phase is likelier than usual.", "Polonium has no stable isotope, so this crystal is radioactive.", "Without spin–orbit coupling, the gap in r²SCAN+rVV10 of a compound of Pb, Bi or Po can be far wider than the real one, as it is in PbTe and Bi₂Te₃.", "With spin–orbit coupling a gap in r²SCAN+rVV10 is usually too narrow, so it needn't be nearer the real one than the gap without."], "structure": {"cell": {"a": 7.021, "c": 6.884}, "sites": [["Rb", "1a", 0, 0, 0], ["Na", "1d", "1/3", "2/3", 0.5], ["Po", "1f", "2/3", "1/3", 0.5], ["Cl", "6l", 0.3792, 0.0165, 0.7203]], "relaxed_in": "r²SCAN+rVV10", "before_relaxation": {"source": "a guess, made by putting other elements into another crystal's structure, with its cell estimated from like compounds, by learned potentials and a fit to DFT's volumes", "space_group": "P312", "cell": {"a": 7.02, "c": 7.142}, "sites": [["Rb", "1a", 0, 0, 0], ["Na", "1d", "1/3", "2/3", 0.5], ["Po", "1f", "2/3", "1/3", 0.5], ["Cl", "6l", 0.3765, 0.0167, 0.7132]]}}, "values": {"formation_energy_eV_per_atom": -1.536, "energy_above_hull_meV_per_atom": 28, "cohesive_energy_eV_per_atom": 2.9, "band_gap_eV": 4.05, "gap_is_direct": true, "least_direct_gap_eV": 4.05, "density_g_per_cm3": 3.0, "volume_Å3_per_atom": 32.65, "magnetic_order": "none", "formation_energy_with_spin_orbit_eV_per_atom": -1.472, "band_gap_with_spin_orbit_eV": 2.73, "least_direct_gap_with_spin_orbit_eV": 2.73, "dimensions_of_bonding": 3, "is_polar": false, "nearest_neighbours_Å": {"Po–Cl": 2.61, "Na–Cl": 2.77, "Rb–Cl": 3.24}, "neighbours": {"Rb": "6 Cl at 3.24 Å [RbCl₆ octahedron]", "Na": "6 Cl at 2.77 Å [NaCl₆ octahedron, angles 79 to 96°]", "Po": "6 Cl at 2.61 Å [PoCl₆ octahedron, angles 85 to 96°]", "Cl": "1 Po at 2.61 Å, 1 Na at 2.77 Å and 1 Rb at 3.24 Å"}, "lowest_mixture_of_other_formulas": [{"formula": "Na2PoCl6", "space_group": "Pnnm", "share_of_atoms": 0.5, "formation_energy_eV_per_atom": -1.487, "structure_is_by_analogy": true}, {"formula": "Rb2PoCl6", "space_group": "Fm-3m", "share_of_atoms": 0.5, "formation_energy_eV_per_atom": -1.64, "structure_is_by_analogy": true}], "energy_above_that_mixture_meV_per_atom": 28}, "notes_on_the_results": {"notes": ["Through its 6 Cl, Na shares edges with 3 Po. Through its 6 Cl, Po shares edges with 3 Na. That count leaves out Rb.", "The formation energy is relative to bcc Rb, bcc Na, simple cubic Po and Cl₂ molecules.", "The relaxed crystal is itself among the listed phases, one built by analogy with a form of RbNaTeCl₆.", "No moments survive from a start with parallel spins.", "The band gap is direct, at a point near k = (0.33, 0.33, 0.25). The valence bands are as high at a point near k = (0.33, 0.33, 0.37), to within 0.01 eV. Here k is in the reciprocal axes of the conventional cell."]}, "run_times": {"relaxation_and_ground_state": ["The learned potential PET-MAD, first guess at the structure, which DFT may not use (9 atoms): 10 s on 4 vCPUs (AMD EPYC).", "Our DFT code, r²SCAN+rVV10 single point, 3 runs (9 atoms): from 33 s (3×3×3 k-mesh) to 70 s (4×4×4 k-mesh, spin-polarised) on 4 vCPUs (Intel Xeon), summing to 2.6 min.", "Our DFT code, r²SCAN+rVV10 relaxation (9 atoms, 4×4×4 k-mesh, 10 steps): 3.2 min on 4 vCPUs (Intel Xeon).", "Our DFT code, r²SCAN+rVV10 single point with band energies, 3 runs (9 atoms, 4×4×4 k-mesh): from 36 s (bands at 6 k-points) to 61 s (bands at 35 k-points) on 4 vCPUs (Intel Xeon), summing to 2.6 min.", "Our DFT code, r²SCAN+rVV10+SOC single point with band energies, 2 runs (9 atoms, 3×3×3 k-mesh): 24 s (bands at 10 k-points) and 3.0 min (with a search for the band edges over many further k-points) on 16 vCPUs (Intel Xeon).", "Together these used 89 vCPU-minutes."]}}